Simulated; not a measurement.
{"formula": "Sc2CoAl8", "space_group": "P4/mmm", "property": "surface energy and work function", "of": {"face": "(1 1 3)", "termination": "2 Al, with ScAl at 0.14 Å beneath it as cut"}, "method": {"name": "r²SCAN on a slab", "program": "dft", "known_error": "In our r²SCAN tests, work functions were 0.2 eV too low on average and up to 0.7 (37 faces of 16 crystals), and five elements' mean surface energies within 21% of measurement; compounds' are untested."}, "notes": ["The slab has no spin, so any moment that Co would take up at the face is left out.", "The surface stress is rough: in our test on one face of a metal, it went from 0.8 to 1.9 N/m with the mesh and the thickness.", "The cut breaks 20.0 Al–Al (2.59 to 2.90 Å), 15.0 Sc–Al (2.88 to 2.90 Å) and 5.0 Co–Al (2.42 Å) bonds per nm², for the two new faces together.", "The slab is bare and stoichiometric. A learned potential (PET-OMat) chose its cut and starting positions, from which r²SCAN relaxed it. A reconstruction may have been missed, and no other thickness was tried."], "structure": {"cell": {"a": 4.094, "c": 10.736}, "sites": [["Sc", "2g", 0, 0, 0.3089], ["Co", "1a", 0, 0, 0], ["Al", "2e", 0, 0.5, 0.5], ["Al", "2h", 0.5, 0.5, 0.3081], ["Al", "4i", 0, 0.5, 0.1205]], "relaxed_in": "r²SCAN", "starting_structure": "a calculated one from the Alexandria database", "slab": {"atoms": 55, "thickness_A": 11.3, "surface_cell": {"a": 5.79, "b": 14.11, "gamma": 78.2}}}, "values": {"surface_energy_J_per_m2": 1.56, "work_function_eV": 4.43, "tensile_surface_stress_averaged_over_directions_N_per_m": 1.8, "outer_atoms_move_out_from_slab_middle_A": {"Al": 0.06}}, "ground_state": {"method": "r²SCAN", "program": "dft", "energy_above_hull_meV_per_atom": 0, "magnetic_order": "none"}, "run_times": {"this_property": ["The learned potential PET-OMat, first guess at the structure, which DFT may not use (11 atoms): 9 s on 4 vCPUs (Intel Xeon).", "The learned potential PET-OMat, screening and relaxations of candidate slabs, 3 runs (at most 112 atoms): from 21 s (1 face) to 2.5 min (13 faces) on 16 vCPUs, summing to 3.2 min.", "r²SCAN relaxation in a fixed cell (55 atoms, 21 k-points, cell with vacuum, 5 steps): 62 s on 16 vCPUs (AMD EPYC).", "r²SCAN relaxation in a fixed cell, 2 runs (11 atoms, 81 k-points, cell with vacuum, 4 steps): 14 to 32 s each on 4 vCPUs (Intel Xeon).", "r²SCAN single point, 6 runs: from 12 s (11 atoms, 196 k-points, cell with vacuum) to 2.1 min (55 atoms, 40 k-points, cell with vacuum) on 4 vCPUs, summing to 5.2 min.", "r²SCAN relaxation in a fixed cell (33 atoms, 36 k-points, cell with vacuum, 4 steps): 28 s on 16 vCPUs (AMD EPYC).", "r²SCAN single point (33 atoms, 84 k-points, cell with vacuum): 36 s on 16 vCPUs (AMD EPYC).", "Together these used 1.8 vCPU-hours.", "These runs were for 4 cuts of its faces together."]}}